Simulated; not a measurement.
{"formula": "C4H14F2N2O10P2U2", "space_group": "P-1", "property": "lattice thermal conductivity", "of": {"temperature_K": 600}, "method": {"name": "the phonons' Boltzmann equation with three-phonon, four-phonon and isotope scattering, and wave-like tunnelling between branches, on forces from r²SCAN+rVV10", "program": "The DFT code, phono3py 4.13 and FourPhonon 1.3, with our own scripts for the force constants", "known_error": "In our tests near 300 K, some in PBEsol, crystals that were too anharmonic for this method or had imaginary modes came out at 0.3 to 4 times the measured value."}, "notes": ["An element's sites are numbered in the order in which the structure lists them.", "Wavevectors q are in the reciprocal axes of the conventional cell.", "The vibrations are calculated without spin–orbit coupling, which can shift them with such heavy atoms.", "The remaining notes are on the crystal's structure and ground state.", "Where empty 5f levels set the gap, that in r²SCAN+rVV10 can be far narrower than a hybrid functional's, and we haven't tested it against measurement.", "With spin–orbit coupling a gap in r²SCAN+rVV10 is usually too narrow, so it needn't be nearer the real one than the gap without."], "caution": "Some of these results are doubtful; see the notes after them.", "structure": {"cell": {"a": 6.563, "b": 6.883, "c": 9.009, "alpha": 102.76, "beta": 109.6, "gamma": 97.99}, "sites": [["N", "2i", 0.1791, 0.4077, 0.4887], ["H", "2i", 0.0664, 0.8024, 0.7272], ["H", "2i", 0.11, 0.7979, 0.5437], ["H", "2i", 0.1488, 0.4582, 0.7174], ["H", "2i", 0.2376, 0.4851, 0.4184], ["H", "2i", 0.2718, 0.3609, -0.0226], ["H", "2i", 0.2776, 0.3048, 0.5106], ["H", "2i", 0.3728, 0.6327, 0.7127], ["U", "2i", 0.3159, 0.882, 0.2558], ["C", "2i", 0.0578, 0.703, 0.6123], ["C", "2i", 0.1996, 0.551, 0.6466], ["P", "2i", 0.1807, 0.3303, 0.0927], ["O", "2i", 0.0728, 0.7191, 0.9901], ["O", "2i", 0.0797, 0.889, 0.3123], ["O", "2i", 0.2668, 0.5274, 0.2367], ["O", "2i", 0.2651, 0.1567, 0.1547], ["O", "2i", 0.4394, 0.1262, 0.7879], ["F", "2i", 0.5014, 0.1797, 0.4847]], "relaxed_in": "r²SCAN+rVV10", "starting_structure": "a measured one from the Crystallography Open Database"}, "values": {"conductivity_W_per_m_K": null}, "ground_state": {"method": "r²SCAN+rVV10", "program": "dft", "energy_above_hull_meV_per_atom": 126, "magnetic_order": "none"}, "notes_on_the_results": {"notes": ["The conductivity isn't settled, since the calculation gives its phonons a mean width of 19.9% of their frequencies, counting none as over 100%, which is too wide for the method, whose limit is 8%. That width may be the method's error, since the crystal has stiff bonds, with phonons up to 3299 cm⁻¹, and where such bonds swing, as in a molecular ion, this method can overstate four-phonon scattering. Without four-phonon scattering, whose calculated rates are unsure once they are so high, the mean width would be 5.7%. The fitted force constants give no imaginary phonon.", "Much of the heat would pass by tunnelling between modes, which this method overestimates in a crystal of weakly bound layers, chains or molecules. The solution itself came to 1.53 W/(m K), as a mean over directions. That and the figures below may be far off, and count as no values. In our tests, crystals that were too anharmonic mostly came out at 0.4 to 0.9 times their measured conductivities, but CuI at 4 times. The force constants were fitted to the forces in 142 randomly displaced supercells, with Born charges found by perturbation theory with r²SCAN.", "By direction, the solution came to 1.47 W/(m K) along a, 1.48 along b and 1.70 along c, and its principal values are 1.29, 1.52 and 1.77. The lowest lies 38° from a. The lowest isn't settled, since much of it is tunnelling between modes, which this method overestimates across weakly bound layers or chains.", "The heat capacity is 2.76 MJ/(m³ K). In displacements as large as classical thermal motion's, the cubic forces are 21% of the harmonic ones. The strongest bonds set that figure, which says little of a loosely held atom. Over all the modes, most of which carry little heat, the phonons' widths are on average 19.9% of their frequencies, and would be 5.7% without four-phonon scattering. Four-phonon collisions make 44% of the scattering of those that carry the heat.", "Half of the heat is carried by phonons below 48 cm⁻¹, and nine tenths below 584, in a spectrum that reaches 3299 and whose widest gap runs from 1654 to 2488. Half is carried by free paths of over 1.2 nm, in modes that hold 1.1% of the heat capacity. Half is carried by phonons that are faster than 1.7 km/s, and half by those that live longer than 0.67 ps. These medians follow whichever modes still carry the heat, so more scattering can raise them.", "By frequency, in steps of 200 cm⁻¹ from zero, the shares of the heat are 78, 10, 3, 0, 4 and 5%. By branch, counted from the lowest at each wavevector, the first 6 carry 16, 18, 23, 4, 3 and 2%, and the other 102 together 34%.", "These are the 8 modes with the largest shares of the heat on this mesh of 125 wavevectors, each with its number of equivalent wavevectors, its frequency, speed and lifetime, and their joint share: branch 3 at q = (1/5, 0, −1/5), ×2, 29 cm⁻¹, 2.4 km/s, 4.0 ps, 5.1%; branch 3 at q = (0, 1/5, 0), ×2, 48 cm⁻¹, 3.7 km/s, 1.5 ps, 4.3%; branch 1 at q = (0, 0, 1/5), ×2, 12 cm⁻¹, 1.4 km/s, 9.4 ps, 3.1%; branch 2 at q = (0, 0, 1/5), ×2, 16 cm⁻¹, 2.3 km/s, 3.2 ps, 2.6%; branch 1 at q = (0, 1/5, 0), ×2, 17 cm⁻¹, 1.9 km/s, 3.0 ps, 2.4%; branch 1 at q = (1/5, 0, 0), ×2, 16 cm⁻¹, 2.1 km/s, 2.5 ps, 2.3%; branch 2 at q = (0, 1/5, −1/5), ×2, 23 cm⁻¹, 2.1 km/s, 2.1 ps, 1.9%; branch 3 at q = (0, 1/5, −1/5), ×2, 38 cm⁻¹, 3.4 km/s, 0.76 ps, 1.8%. The modes nearest Γ also stand for the longer waves that the mesh misses, so their shares, and those of the lowest frequencies, depend on the mesh. The four-phonon rates are sampled at random, so the lifetime and share of a mode that is scattered mostly that way can be far off.", "It would be 15% higher without four-phonon scattering, the same with one isotope of each element, and the same by relaxation times. Tunnelling between modes gives 89% of it, or 1.4 W/(m K), which is left out of the shares of the heat above. In grains of 100 nm, whose walls scatter every phonon, it is 1.52 W/(m K), or 99% as much. That includes 1.4 W/(m K) of tunnelling, which was calculated again with the walls' scattering added to the modes' widths. Of the heat in those grains, tunnelling aside, half is carried below 48 cm⁻¹ and nine tenths below 587, and the lowest three branches carry 55%. Tunnelling isn't calculated again for the mean values without four-phonon scattering and with one isotope of each element, but is held at 1.4 W/(m K).", "By the fitted force constants, the lowest optical mode at Γ is 55 cm⁻¹, with 35% of its kinetic energy on U, 30% on O (10% on O2) and 14% on C; and the lowest mode of the waves that double the cell, at q = (0, 0, 1/2), is 22 cm⁻¹, with 60% of its kinetic energy on U, 17% on O and 11% on F. Under 40 cm⁻¹ the fit can be off by tens of cm⁻¹, and can hide a weak instability. A mode can be low because its atoms are heavy, so these shares needn't show which atom is held most loosely.", "At 600 K its phonons are strongly damped. Heat then also shifts their frequencies, which is left out, and can change the value by a third or more. The widths and the four-phonon share may be too high, and the conductivity too low, since the crystal has stiff bonds, with phonons up to 3299 cm⁻¹, and where such bonds swing, as in a molecular ion, this method can overstate four-phonon scattering. Hydrogen's zero-point motion is large, and its effect on the force constants is left out. In our test, r²SCAN gave LiH 1.5 times its measured conductivity, and NaH 3 times a pressed pellet's.", "A separate calculation of its harmonic spectrum, by frozen waves, found no imaginary mode at its own wavevectors."]}, "run_times": {"this_property": ["Drawing of randomly displaced supercells: 13 s on 4 vCPUs (AMD EPYC).", "r²SCAN+rVV10 single point, 146 runs: from 6 s (108 atoms, 4 k-points) to 70 s (180 atoms, 6 k-points) on 16 vCPUs, summing to 45 min.", "r²SCAN DFPT permittivity and Born charges with their ground state (36 atoms, 48 k-points, 4×4×4 k-mesh for the field's response in a reduced basis): 3.2 min on 16 vCPUs (AMD EPYC).", "phono3py and FourPhonon, phonon Boltzmann transport with three-phonon scattering and randomly sampled four-phonon processes, after a fit of force constants to given forces (36 atoms, 125 three-phonon q-points): 38 min on 32 vCPUs (AMD EPYC).", "Together these used 33 vCPU-hours."]}}